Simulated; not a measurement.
{"formula": "TbCuB5O10", "space_group": "Ibam", "property": "band gap and magnetic moments under pressure", "method": {"name": "r²SCAN, from cells of slightly less and more volume with the shape and atoms relaxed, at 0 K", "program": "our DFT code", "known_error": "In our tests of r²SCAN on nine mostly stiff crystals without moments, the gap's dE/d ln V was on average 1.0 eV from the measured one and its dE/dP 7 meV per GPa, though a soft crystal's error per GPa can be many times that, and those tests say nothing of a magnet's slopes; none of those tests used our PAW files with 4f in the core."}, "notes": ["With 4f held in the core, the band edges are those of the other electrons, and the real crystal may have a 4f level between them.", "The remaining notes are on the crystal's structure and ground state.", "A measured crystal that otherwise matches it is reported with a distortion to a lower symmetry, which the calculated one lacks.", "Tb is calculated as trivalent, with its 4f electrons held in the core, so their moment and levels are left out. Its PAW file is pslibrary's, regenerated with an added f projector that was set by agreement with VASP.", "Tb's filled 4f level can really lie above the anions' bands, and narrow the gap greatly.", "r²SCAN can choose the wrong magnetic order, or give one to a crystal that really has none."], "caution": "Some of these results are doubtful; see the notes after them.", "values": {"gap_slope_with_pressure_meV_per_GPa": -9.1, "gap_slope_with_log_volume_eV": 1.0, "least_direct_gap_slope_with_log_volume_eV": 1.01, "log_moment_slope_with_log_volume": 0.07, "hydrostatic_bulk_modulus_GPa": 110}, "structure": {"cell": {"a": 6.261, "b": 8.465, "c": 12.713}, "sites": [["Tb", "4a", 0, 0, 0.25], ["Cu", "4c", 0, 0, 0], ["B", "4b", 0.5, 0, 0.25], ["B", "16k", 0.1158, 0.3105, 0.0979], ["O", "8j", 0.1497, 0.3787, 0], ["O", "16k", 0.0606, 0.1582, 0.1093], ["O", "16k", 0.1483, 0.4057, 0.1856]], "relaxed_in": "r²SCAN", "starting_structure": "a measured one from the Crystallography Open Database"}, "ground_state": {"method": "r²SCAN", "program": "our DFT code", "energy_above_hull_meV_per_atom": 29, "band_gap_eV": 1.8, "magnetic_order_without_4f_moments": "ferromagnetic", "kind_of_order_is_decided_in_this_method": false}, "notes_on_the_results": {"notes": ["With 2% less and more volume (steps of 0.02 in ln V), and the shape and atoms relaxed, in the same magnetic order, the pressure changes by +2.34 and −2.05 GPa, which is a bulk modulus of 110 GPa. Each 1% of volume changes a by 0.77%, b by 0.13% and c by 0.10%.", "The r²SCAN gap changes by −18 meV when squeezed and by +22 meV when stretched, so dE/d ln V is 1.00 eV and dE/dP is −9.1 meV per GPa.", "The least direct gap changes by −18 meV when squeezed and by +22 meV when stretched, so its dE/d ln V is 1.01 eV and its dE/dP is −9.2 meV per GPa.", "The integral of the spin density's size, which is 0.07 μB per atom, changes by −0.13% when squeezed and by +0.14% when stretched, so d ln m/d ln V is 0.07. The net moment doesn't change.", "A slope of under 1 eV in the volume is within the method's error, so even its sign is unsure.", "The remaining notes are on the crystal's structure and ground state.", "The crystal's relaxation began in space group Iba2 with 34 atoms in the primitive cell, and ended within 0.03 Å of the higher symmetry of space group Ibam.", "The magnetic order is undecided, since the lowest states are too close to rank with confidence.", "Without a U, the gap in r²SCAN of a compound with moments on an open d shell can be several times too narrow."]}, "run_times": {"this_property": ["Our DFT code, r²SCAN relaxation in a fixed cell, 6 runs (34 atoms, 135 k-points, spin-polarised): from 55 s (1 step) to 2.0 min (5 steps) on 16 vCPUs (AMD EPYC), summing to 8.5 min.", "Our DFT code, r²SCAN single point with band energies, 3 runs (34 atoms, 135 k-points, bands at 39 k-points, spin-polarised): 41 to 45 s each on 16 vCPUs (AMD EPYC), summing to 2.1 min.", "Together these used 2.8 vCPU-hours."]}}